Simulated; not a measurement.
{"formula": "NaCdCl3", "space_group": "R-3", "property": "orbital make-up of the electronic states", "method": {"name": "r²SCAN+rVV10, with Löwdin's projections of the states", "program": "our DFT code", "known_error": "In our tests on 61 crystals, our DFT code and VASP agreed within 0.05 eV on a centre and 1 point on a share nine times in ten, but another choice of orbitals often changes a share by 10 to 60% of itself, and typically moves a centre by 0.1 eV, or by 0.3 for an early metal's d and 0.7 for a metal's p."}, "notes": ["Our DFT code projects the states on free atoms' orbitals, made orthogonal by Löwdin's method, and our own script averages over energy, so counts and shares are approximate.", "A shell's centre is the mean energy of the middle 80% of its filled states, over all its element's atoms, and its marks are the means around their 10% and 90% points. Its count includes its share of the bonds, so a formally empty shell has one too.", "In our tests against measurement (in arXiv:1505.05245 and arXiv:2007.11150), r²SCAN put the d states of Zn and Cd 1.6 to 3.2 eV too high.", "Energies are from the valence-band top, and states are counted down to −17 eV. A shell may have gaps between its marks, so its centre is a mean and needn't be a level. Weight in a distant band can pull a mark far out, and the centre too.", "The shares of the highest filled and the lowest empty state are means over any states that are degenerate with them. Those within 0.3 eV can differ, since a flatter band nearby can outweigh that state.", "The remaining notes are on the crystal's structure and ground state.", "The gap of a halide in r²SCAN+rVV10 is typically 25 to 35% too narrow, by our tests."], "caution": "Some of these results are doubtful; see the notes after them.", "values": {"filled_shells": {"Cd 4d": {"electrons_per_atom": 10.0, "centre_eV": -6.22, "lower_mark_eV": -6.4, "upper_mark_eV": -5.7}, "Cl 3p": {"electrons_per_atom": 5.7, "centre_eV": -1.12, "lower_mark_eV": -2.8, "upper_mark_eV": -0.2}}, "shares_within_0.3_eV_of_the_valence_band_top_percent": {"Cl 3p": 95, "Cd 4d": 5, "the rest": 1}, "shares_within_0.3_eV_of_the_conduction_band_bottom_percent": {"Cl 3p": 12, "the rest": 88}, "shares_of_the_highest_filled_state_percent": {"Cl 3p": 95, "Cd 4d": 5}, "shares_of_the_lowest_empty_state_percent": {"Cl 3p": 8, "the rest": 92}}, "structure": {"cell": {"a": 6.727, "c": 18.522}, "sites": [["Na", "6c", 0, 0, 0.1476], ["Cd", "6c", 0, 0, 0.3435], ["Cl", "18f", 0.0156, 0.3668, 0.9193]], "relaxed_in": "r²SCAN+rVV10", "starting_structure": "a calculated one, made by putting other elements into a structure from the Materials Project or the Crystallography Open Database and relaxing it with the learned potential PET-OMat"}, "ground_state": {"method": "r²SCAN+rVV10", "program": "our DFT code", "energy_above_hull_meV_per_atom": 6, "magnetic_order": "none"}, "notes_on_the_results": {"notes": ["The rest of the states lies in shells that aren't named, such as most elements' outer s, or in no orbital, as between the atoms. At the conduction-band bottom it is so large that the named shells are a poor description. Most metals' empty p shells aren't projected on, so their neighbours' counts and shares take in part of that weight."]}, "run_times": {"this_property": ["Our DFT code, r²SCAN+rVV10 single point with density of states (10 atoms, 5×5×5 k-mesh, 10×10×10 k-mesh for the density of states): 11 s on 16 vCPUs (AMD EPYC)."]}}